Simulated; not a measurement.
{"formula": "HgCl", "space_group": "I4/mmm", "property": "relaxed structure and ground state", "method": {"name": "r²SCAN0", "program": "dft", "in_general": "The crystal is relaxed with density functional theory in a plane-wave PAW code, using r²SCAN0, a hybrid of r²SCAN with a quarter of exact exchange, with spin. DFT starts from a learned potential's guess (PET-MAD or PET-OMat) where that lies near the starting structure, and from the starting structure too where the guess goes far. A few collinear magnetic orders are tried wherever a moment survives, and the relaxation keeps the starting symmetry unless such an order lowers it. All this is at 0 K, for perfectly ordered crystals, without zero-point energy, spin–orbit coupling, a Hubbard U or long-range dispersion forces. Here r²SCAN relaxes each crystal first and searches its magnetic orders. r²SCAN0 then relaxes it again on a coarser k-mesh, and its energy is corrected to the usual mesh by the change that r²SCAN shows between the two. In HSE06, where we tested it, that leaves an error of about 2 meV per atom in an insulator, and up to 20 in a metal. Where both functionals give a crystal no moments and a gap of over 0.15 eV, and r²SCAN shows that the coarser mesh displaces its structure, that is corrected in the same way."}, "structure": {"cell": {"a": 4.544, "c": 11.009}, "sites": [["Hg", "4e", 0, 0, 0.1159], ["Cl", "4e", 0, 0, 0.3355]], "relaxed_in": "r²SCAN0", "starting_structure": "a measured one from the Crystallography Open Database", "before_relaxation": {"space_group": "I4/mmm", "cell": {"a": 4.479, "c": 10.905}, "sites": [["Hg", "4e", 0, 0, 0.119], ["Cl", "4e", 0, 0, 0.3356]]}}, "values": {"volume_Å3_per_atom": 28.41, "density_g_per_cm3": 6.9, "formation_energy_eV_per_atom": -0.762, "band_gap_eV": 4.7, "least_direct_gap_eV": 5.09, "magnetic_order": "none"}, "measured": ["Measured at an unlisted temperature: a = 4.479 Å and c = 10.905 Å (Calos et al., Zeitschrift für Kristallographie 187, 305, 1989; COD 9008395). The relaxed volume is 3.9% larger. In the measured cell, the relaxed fractional coordinates put every atom within 0.04 Å of its measured place."], "notes_on_the_results": {"notes": ["Relaxed HgCl: space group I4/mmm, 4 atoms in the primitive cell, 28.41 Å³ per atom, 6.90 g/cm³", "Neighbours: Hg has 1 Cl at 2.42 Å and 1 Hg at 2.55 Å (Cl–Hg–Hg 180°) [4 more Cl at 3.26 Å]. Cl has 1 Hg at 2.42 Å.", "The strongest bonds, judged by their lengths, form separate Hg₂Cl₂ groups, and the shortest contact between those is Hg–Cl at 3.26 Å.", "Formation energy: −0.762 eV per atom, from bcc Hg (space group Im-3m; r²SCAN0 puts this form 18 meV per atom lower than α-Hg) and Cl₂ molecules.", "Magnetism: no moments.", "r²SCAN had relaxed the crystal to 28.24 Å³ per atom.", "Band gap (r²SCAN0): 4.70 eV, indirect, from the zone-boundary point k = (0.5, 0, 0.5) to a point near k = (0, 0, 0.67). The least direct gap is 5.09 eV, at a point near k = (0, 0, 0.86). On this structure r²SCAN's gap is 3.11 eV, and its least direct gap is 3.61 eV. Here k is in the reciprocal axes of the conventional cell."]}, "run_times": {"this_calculation": ["r²SCAN single point, 3 runs (4 atoms): from 2 s (32 k-points) to 7 s (75 k-points, spin-polarised) on 4 vCPUs, summing to 13 s.", "r²SCAN relaxation, 2 runs (4 atoms): 17 s (75 k-points, 7 steps) and 36 s (400 k-points, 2 steps) on 4 vCPUs (Intel Xeon).", "r²SCAN0 relaxation (4 atoms, 32 k-points, 7 steps): 34 s on 16 vCPUs (Intel Xeon).", "r²SCAN single point with band energies, 3 runs (4 atoms, 75 k-points): from 4 s (bands at 62 k-points) to 5 s (bands at 17 k-points) on 4 vCPUs (Intel Xeon), summing to 13 s.", "r²SCAN0 single point with band energies (4 atoms, 75 k-points, bands at 4 k-points): 27 s on 16 vCPUs (Intel Xeon).", "Together these used 22 vCPU-minutes."]}}